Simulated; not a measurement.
{"material": "Lu on BP(001)", "family": "semiconductors under one contact", "design": {"semiconductor": "BP", "face": "(001)", "contact": "Lu"}, "name": "Lu on BP(001)", "semiconductor": "BP", "semiconductor_face": "(001)", "contact": "Lu", "contact_structure": "hcp", "contact_space_group": "P6_3/mmc", "spin": "none, so any magnetic order is left out", "terminating_element": null, "segregated_element": null, "method": "Periodic cells of alternating semiconductor and contact, each with two interfaces and its own orientation of the contact, which takes the strain. The learned potential PET-MAD chose each cell's endings and arrangement. Our DFT code then relaxed all but the semiconductor's middle in r²SCAN (PAW, 480 eV). A barrier joins r²SCAN's Fermi level to the bulk's HSE06 band edges through the electrostatic potential in that middle, with spin–orbit coupling in the valence edge. It and the interface energy are means of the cell's two interfaces. The interface energy is against the bulk semiconductor and the strained contact, whose strain energy is the learned potential's, at the chemical potentials given, which are in the middle of any range that is left free, and against the pure element for any added atoms. That with no reservoir has each cell at the potentials that favour it least, of those that the two crystals allow. A relaxation has settled once its forces are under 0.12 eV/Å and the next step promises under 0.03 eV, or once they are under 0.35 eV/Å and two steps have gained under 0.03 eV.", "check_against_measurements": {"summary": "The calculated electron barriers were compared with 84 published values, for cleanly laid metals and a few silicides on 16 semiconductors, and their difference between two semiconductors under one contact was 0.42 eV off (root mean square), or 0.38 eV without two partly finished cases. Diamond, SiC, GaN and ZnO were then set aside, as their barriers had been 0.6 to 1.2 eV off in separate checks of changing the contact, and on the other eleven it was 0.30 eV off, against 0.58 eV for predicting none, with barriers that were 0.16 eV too low on average, and nearly 0.4 eV on ZnS, ZnTe and CdTe. The difference between two contacts on one III–V crystal was worse than predicting none, and so was that between two nitrides or other such compounds on Si or Ge. On Ge, counting a later comparison, six of the seven contacts that were calculated under 0.35 eV measure 0.49 to 0.60. The ordered alloys, InAs, GaSb, AlSb, AlP, BP, BAs, BeTe, CdSe, the polar faces of CdS, compound contacts on any of these but Si and Ge, hole barriers, interface energies and the effect of changing the face are unchecked.", "properties": {"electron barrier": {"bar": "missed, with an error in a change of 0.42 eV, against a bar of 0.40 and 1.50 for predicting no change, once two partly finished cases are counted", "least_change_taken_as_resolved": "0.45 eV"}}, "failed": {"a barrier's change between two contacts on one III–V crystal": "an error in a change of 0.22 eV, against a bar of 0.40 and 0.17 for predicting no change", "a barrier's change between two nitrides or other such compounds on Si or Ge": "an error in a change of 0.36 eV, against a bar of 0.40 and 0.26 for predicting no change"}}, "known_limit": "Where our DFT code holds a lanthanide's 4f shell in the core, it uses pslibrary's PAW files with an added f projector. That projector was set by agreement with VASP, so a repeat in VASP isn't wholly independent.", "notes": ["the 4f electrons of Lu are held in the core, as for a trivalent atom", "every interface is clean and at 0 K; the search lets the outer 3 to 4 Å of each crystal mix, which for a reactive metal can take up most or all of the contact, as that may be only 11 Å thick", "the search is short and can miss the lowest arrangement, and the barriers have no image lowering or band bending", "the k-mesh is shifted to leave out the zone's centre, so states at a band's very edge aren't sampled; a negative barrier means that the Fermi level lies in the band, and its size is rough", "VASP supplied the band edges' small steps from the k-mesh to the true extrema, and the spin–orbit shift"], "caution": "Some of these results are doubtful; see the notes after them.", "electron_barrier_eV": 0.65, "hole_barrier_eV": 1.3, "hse06_band_gap_eV": 1.95, "interface_energy_J_per_m2": -0.77, "interface_energy_with_no_reservoir_J_per_m2": -0.27, "values_are": "means over the cells", "cells_without_a_result": 0, "barrier_standard_error_eV": 0.14, "barrier_standard_error_is": "from the 0.14 eV by which such a contact's cells usually scatter", "chemical_potentials_against_the_elements_eV": {"B": -0.48, "P": -0.48, "Lu": 0.0}, "cells": [{"contact_face": "(10-11)", "contact_strains_percent": [-0.7, -6.2], "area_angstrom2": 61.6, "formula": "B60Lu28P68", "electron_barrier_eV": 0.65, "hole_barrier_eV": 1.3, "interface_energy_J_per_m2": -0.77, "rough_electron_barriers_at_the_semiconductors_upper_and_lower_faces_from_the_field_in_its_middle_eV": [0.77, 0.53], "k_mesh": [4, 4, 1], "largest_force_eV_per_angstrom": 0.1, "relaxation_settled": true, "thickest_mixed_layer_angstrom": 1.8, "contact_atoms": 28, "contact_atoms_over_3.6_angstrom_from_the_semiconductors": 10, "structure_from_the_learned_potential": {"lattice_angstrom": [[-6.409, 0.0, 0.0], [-3.205, -9.614, 0.0], [-0.685, -4.825, 37.696]], "species": ["Lu", "Lu", "Lu", "Lu", "Lu", "Lu", "P", "Lu", "Lu", "Lu", "Lu", "Lu", "P", "P", "P", "P", "P", "P", "B", "B", "B", "B", "B", "B", "P", "P", "P", "P", "P", "P", "B", "B", "B", "B", "B", "B", "P", "P", "P", "P", "P", "P", "B", "B", "B", "B", "B", "B", "P", "P", "P", "P", "P", "P", "B", "B", "B", "B", "B", "B", "P", "P", "P", "P", "P", "P", "B", "B", "B", "B", "B", "B", "P", "P", "P", "P", "P", "P", "B", "B", "B", "B", "B", "B", "P", "P", "P", "P", "P", "P", "B", "B", "B", "B", "B", "B", "P", "P", "P", "P", "P", "P", "B", "B", "B", "B", "B", "B", "P", "P", "P", "P", "P", "P", "B", "B", "B", "B", "B", "B", "P", "P", "P", "P", "P", "P", "B", "B", "B", "B", "B", "B", "P", "P", "P", "P", "P", "P", "Lu", "Lu", "Lu", "Lu", "Lu", "P", "Lu", "Lu", "Lu", "Lu", "Lu", "Lu", "Lu", "Lu", "Lu", "Lu", "Lu", "Lu"], "cartesian_positions_angstrom": [[-3.385, -0.71, -15.332], [-1.842, -3.719, -15.14], [-7.992, -7.105, -14.919], [-4.82, -6.906, -14.796], [-5.1, -3.492, -14.82], [-0.247, -0.361, -14.681], [-3.227, -5.221, -13.336], [-6.389, -8.895, -12.459], [-6.543, -5.284, -12.388], [-3.169, -2.705, -12.23], [-3.215, -7.556, -11.741], [-6.37, -1.835, -11.626], [-8.002, -9.587, -10.353], [-4.808, -9.613, -10.355], [-1.568, -3.688, -10.171], [-4.819, -3.684, -10.175], [-7.965, -6.01, -10.122], [-4.874, -5.993, -10.15], [-9.61, -9.612, -9.179], [-6.404, -9.599, -9.157], [-3.199, -3.314, -9.064], [-3.215, -6.316, -9.05], [-6.399, -3.286, -9.026], [-6.409, -6.325, -8.97], [-3.201, -1.62, -8.034], [-3.208, -7.999, -8.008], [-6.404, -1.607, -8.001], [-6.406, -8.009, -7.985], [-3.206, -4.808, -7.818], [-6.407, -4.8, -7.785], [-4.797, -1.612, -6.857], [-1.605, -1.611, -6.859], [-4.804, -8.008, -6.842], [-8.014, -8.007, -6.846], [-4.801, -4.802, -6.714], [-1.607, -4.801, -6.716], [-1.607, -3.178, -5.651], [-4.806, -9.618, -5.705], [-4.801, -3.179, -5.65], [-8.01, -9.617, -5.707], [-8.013, -6.431, -5.651], [-4.802, -6.432, -5.65], [-6.408, -6.421, -4.524], [-6.409, -3.191, -4.526], [-3.203, -6.421, -4.521], [-3.204, -3.189, -4.521], [-6.408, -9.614, -4.555], [-3.203, -9.617, -4.556], [-6.409, -4.807, -3.399], [-6.409, -1.602, -3.399], [-3.205, -4.807, -3.399], [-3.205, -1.602, -3.399], [-6.409, -8.012, -3.399], [-3.205, -8.012, -3.399], [-4.807, -8.012, -2.266], [-4.807, -4.807, -2.266], [-8.012, -8.012, -2.266], [-1.602, -4.807, -2.266], [-1.602, -1.602, -2.266], [-4.807, -1.602, -2.266], [-4.807, -6.409, -1.133], [-4.807, -3.205, -1.133], [-8.012, -6.409, -1.133], [-1.602, -3.205, -1.133], [-1.602, 0.0, -1.133], [-4.807, 0.0, -1.133], [0.0, 0.0, 0.0], [-3.205, -6.409, 0.0], [-3.205, 0.0, 0.0], [-6.409, -6.409, 0.0], [-6.409, -3.205, 0.0], [-3.205, -3.205, 0.0], [-3.205, -8.012, 1.133], [-3.205, -4.807, 1.133], [-6.409, -8.012, 1.133], [-6.409, -4.807, 1.133], [-6.409, -1.602, 1.133], [-3.205, -1.602, 1.133], [-4.807, -1.602, 2.266], [-8.012, -8.012, 2.266], [-1.602, -1.602, 2.266], [-4.807, -8.012, 2.266], [-4.807, -4.807, 2.266], [-1.602, -4.807, 2.266], [-8.012, -9.614, 3.399], [-8.012, -6.409, 3.399], [-4.807, -9.614, 3.399], [-4.807, -6.409, 3.399], [-4.807, -3.205, 3.399], [-1.602, -3.205, 3.399], [-3.205, -3.205, 4.538], [-3.205, 0.001, 4.535], [-6.409, -3.205, 4.538], [-0.0, 0.001, 4.534], [-3.205, -6.409, 4.533], [-6.409, -6.409, 4.533], [-3.206, -1.6, 5.673], [-6.41, -8.009, 5.669], [-6.41, -1.6, 5.672], [-3.206, -8.01, 5.667], [-3.205, -4.812, 5.672], [-6.41, -4.812, 5.673], [-8.014, -8.005, 6.801], [-1.603, -1.6, 6.808], [-4.806, -8.011, 6.801], [-4.806, -4.814, 6.807], [-1.604, -4.815, 6.809], [-4.809, -1.597, 6.808], [-4.81, -3.208, 7.933], [-1.606, -3.21, 7.934], [-4.808, -9.604, 7.941], [-8.015, -9.598, 7.938], [-8.014, -6.417, 7.954], [-4.806, -6.42, 7.946], [-6.413, -3.216, 9.066], [-3.209, -3.205, 9.067], [-6.413, -9.6, 9.072], [-3.205, -9.597, 9.079], [-6.405, -6.424, 9.085], [-3.21, -6.419, 9.097], [-3.209, -1.59, 10.177], [-6.404, -1.601, 10.172], [-6.409, -4.824, 10.199], [-3.216, -4.802, 10.21], [-6.411, -8.018, 10.24], [-3.21, -8.013, 10.262], [-1.602, -1.585, 11.287], [-4.809, -1.609, 11.31], [-8.011, -4.821, 11.323], [-4.822, -4.8, 11.352], [-7.998, -8.012, 11.404], [-4.827, -8.013, 11.418], [-1.585, -3.185, 12.376], [-4.803, -3.182, 12.474], [-4.876, -0.065, 12.513], [-8.114, -6.374, 12.544], [-1.512, -0.062, 12.541], [-4.763, -6.361, 12.556], [-6.464, -8.045, 13.923], [-6.516, -4.477, 14.143], [-3.071, -1.959, 14.139], [-3.27, -6.686, 14.802], [-6.314, -0.633, 14.74], [-2.539, -4.292, 15.689], [-5.536, -9.146, 17.045], [-6.913, -6.036, 17.065], [-1.175, -2.662, 17.221], [-4.427, -2.362, 17.278], [-8.793, -8.736, 17.571], [-3.728, -5.552, 17.78], [-4.817, -7.559, 19.906], [-5.89, -4.156, 19.886], [-0.576, -0.998, 19.969], [-7.964, -6.74, 20.101], [-2.676, -3.589, 20.13], [-3.808, -0.484, 20.144]]}, "structure_relaxed_in_r2scan": {"lattice_angstrom": [[-6.409, 0.0, 0.0], [-3.205, -9.614, 0.0], [-0.502, -4.54, 37.734]], "species": ["Lu", "Lu", "Lu", "Lu", "Lu", "Lu", "P", "Lu", "Lu", "Lu", "Lu", "Lu", "P", "P", "P", "P", "P", "P", "B", "B", "B", "B", "B", "B", "P", "P", "P", "P", "P", "P", "B", "B", "B", "B", "B", "B", "P", "P", "P", "P", "P", "P", "B", "B", "B", "B", "B", "B", "P", "P", "P", "P", "P", "P", "B", "B", "B", "B", "B", "B", "P", "P", "P", "P", "P", "P", "B", "B", "B", "B", "B", "B", "P", "P", "P", "P", "P", "P", "B", "B", "B", "B", "B", "B", "P", "P", "P", "P", "P", "P", "B", "B", "B", "B", "B", "B", "P", "P", "P", "P", "P", "P", "B", "B", "B", "B", "B", "B", "P", "P", "P", "P", "P", "P", "B", "B", "B", "B", "B", "B", "P", "P", "P", "P", "P", "P", "B", "B", "B", "B", "B", "B", "P", "P", "P", "P", "P", "P", "Lu", "Lu", "Lu", "Lu", "Lu", "P", "Lu", "Lu", "Lu", "Lu", "Lu", "Lu", "Lu", "Lu", "Lu", "Lu", "Lu", "Lu"], "cartesian_positions_angstrom": [[-3.446, -0.895, -15.391], [-1.989, -3.95, -15.296], [-7.981, -7.264, -14.998], [-4.798, -6.85, -14.852], [-5.258, -3.491, -14.808], [-0.346, -0.378, -14.691], [-3.206, -5.273, -13.258], [-6.395, -8.958, -12.519], [-6.696, -5.33, -12.39], [-3.153, -2.743, -12.383], [-3.218, -7.557, -11.746], [-6.371, -1.864, -11.629], [-8.014, -9.551, -10.345], [-4.807, -9.576, -10.351], [-1.586, -3.64, -10.197], [-4.807, -3.637, -10.203], [-7.984, -6.072, -10.111], [-4.883, -6.014, -10.174], [-9.618, -9.603, -9.168], [-6.412, -9.609, -9.176], [-3.203, -3.319, -9.074], [-3.231, -6.335, -9.057], [-6.404, -3.281, -9.058], [-6.413, -6.347, -8.988], [-3.205, -1.621, -8.033], [-3.215, -8.002, -7.986], [-6.408, -1.612, -8.005], [-6.406, -8.026, -7.981], [-3.213, -4.812, -7.84], [-6.411, -4.804, -7.821], [-4.804, -1.615, -6.855], [-1.607, -1.617, -6.856], [-4.812, -8.01, -6.828], [-8.013, -8.004, -6.838], [-4.807, -4.806, -6.731], [-1.611, -4.808, -6.737], [-1.608, -3.19, -5.658], [-4.806, -9.624, -5.702], [-4.805, -3.187, -5.656], [-8.012, -9.618, -5.706], [-8.011, -6.427, -5.652], [-4.81, -6.427, -5.649], [-6.411, -6.42, -4.521], [-6.411, -3.192, -4.528], [-3.206, -6.418, -4.525], [-3.206, -3.192, -4.524], [-6.41, -9.615, -4.554], [-3.204, -9.619, -4.552], [-6.409, -4.807, -3.399], [-6.409, -1.602, -3.399], [-3.205, -4.807, -3.399], [-3.205, -1.602, -3.399], [-6.409, -8.012, -3.399], [-3.205, -8.012, -3.399], [-4.807, -8.012, -2.266], [-4.807, -4.807, -2.266], [-8.012, -8.012, -2.266], [-1.602, -4.807, -2.266], [-1.602, -1.602, -2.266], [-4.807, -1.602, -2.266], [-4.807, -6.409, -1.133], [-4.807, -3.205, -1.133], [-8.012, -6.409, -1.133], [-1.602, -3.205, -1.133], [-1.602, 0.0, -1.133], [-4.807, 0.0, -1.133], [0.0, 0.0, 0.0], [-3.205, -6.409, 0.0], [-3.205, 0.0, 0.0], [-6.409, -6.409, 0.0], [-6.409, -3.205, 0.0], [-3.205, -3.205, 0.0], [-3.205, -8.012, 1.133], [-3.205, -4.807, 1.133], [-6.409, -8.012, 1.133], [-6.409, -4.807, 1.133], [-6.409, -1.602, 1.133], [-3.205, -1.602, 1.133], [-4.807, -1.602, 2.266], [-8.012, -8.012, 2.266], [-1.602, -1.602, 2.266], [-4.807, -8.012, 2.266], [-4.807, -4.807, 2.266], [-1.602, -4.807, 2.266], [-8.012, -9.614, 3.399], [-8.012, -6.409, 3.399], [-4.807, -9.614, 3.399], [-4.807, -6.409, 3.399], [-4.807, -3.205, 3.399], [-1.602, -3.205, 3.399], [-3.204, -3.206, 4.537], [-3.205, 0.002, 4.535], [-6.41, -3.206, 4.538], [0.0, -0.002, 4.534], [-3.206, -6.41, 4.532], [-6.409, -6.408, 4.532], [-3.202, -1.6, 5.67], [-6.406, -8.007, 5.668], [-6.406, -1.604, 5.672], [-3.202, -8.011, 5.666], [-3.201, -4.812, 5.671], [-6.407, -4.813, 5.674], [-8.01, -8.006, 6.802], [-1.6, -1.603, 6.807], [-4.802, -8.01, 6.804], [-4.802, -4.813, 6.81], [-1.602, -4.816, 6.812], [-4.805, -1.597, 6.808], [-4.807, -3.208, 7.936], [-1.6, -3.212, 7.937], [-4.802, -9.607, 7.938], [-8.011, -9.599, 7.936], [-8.008, -6.418, 7.958], [-4.799, -6.417, 7.951], [-6.41, -3.21, 9.068], [-3.205, -3.21, 9.071], [-6.41, -9.603, 9.062], [-3.2, -9.592, 9.079], [-6.398, -6.42, 9.082], [-3.202, -6.416, 9.11], [-3.21, -1.591, 10.174], [-6.406, -1.59, 10.168], [-6.409, -4.818, 10.204], [-3.209, -4.803, 10.23], [-6.402, -8.02, 10.222], [-3.203, -8.016, 10.272], [-1.599, -1.579, 11.277], [-4.821, -1.607, 11.309], [-8.002, -4.808, 11.355], [-4.818, -4.803, 11.36], [-7.977, -8.013, 11.392], [-4.825, -8.022, 11.414], [-1.622, -3.146, 12.395], [-4.803, -3.179, 12.468], [-4.838, -0.057, 12.495], [-8.097, -6.394, 12.533], [-1.543, -0.071, 12.541], [-4.795, -6.378, 12.534], [-6.46, -8.07, 13.853], [-6.519, -4.578, 13.97], [-3.138, -2.089, 14.176], [-3.262, -6.726, 14.663], [-6.327, -0.748, 14.571], [-2.36, -4.397, 15.618], [-5.54, -9.184, 16.977], [-6.94, -6.059, 17.02], [-1.171, -2.677, 17.223], [-4.446, -2.251, 17.392], [-8.855, -8.718, 17.525], [-3.757, -5.443, 17.676], [-4.768, -7.483, 19.871], [-5.884, -4.153, 19.888], [-0.458, -0.98, 19.952], [-7.944, -6.615, 20.072], [-2.679, -3.466, 20.168], [-3.691, -0.322, 20.127]]}}], "notes_on_the_results": {"notes": ["in cell 1 the two interfaces together are rich in the semiconductor's anions, as the search could choose among a face's endings and add atoms; a real contact with fewer to draw on could have another barrier", "in its cell the two crystals have mixed, so the interface isn't abrupt: the barrier there is that of the mixed layer found, and not of the contact's own crystal and face, and the interface energy includes the heat of that reaction, as far as this thin cell and short search let it go", "the search could add or remove atoms at the chemical potentials given, as if from a reservoir, and the interface energy includes what that gained; had the two crystals been their only source, with pure elements left over, the same cells would give −0.27 J/m², or less if those elements reacted in turn"]}, "run_times": ["structure search with the learned potential PET-MAD (156 atoms): 1,453 s on 16 vCPUs (AMD EPYC).", "r²SCAN relaxation in our DFT code (156 atoms): 374 s on 16 vCPUs (AMD EPYC).", "r²SCAN single point in our DFT code (156 atoms): 461 s on 16 vCPUs (AMD EPYC)."]}